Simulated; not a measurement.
{"formula": "K3Y2CrSe6", "space_group": "C2/m", "property": "Bader charges", "method": {"name": "r²SCAN+rVV10, with Bader's analysis of the density", "program": "our DFT code", "known_error": "In our tests on over 100 crystals, our DFT code's and VASP's mean charges of an element differed by 0.01 e in the median, and by about 0.3 e at most, in perchlorates, where our DFT code's match a calculation with all the electrons."}, "notes": ["A Bader charge is not an oxidation state: in a salt it's usually smaller, and in an alloy it also counts how the atoms share the space.", "Our own script averages the atoms' charges, and gives any maximum of the density on a bond between two like atoms of a non-metal or metalloid to those atoms.", "The remaining notes are on the crystal's structure and ground state.", "Without a U, the gap in r²SCAN+rVV10 of a compound with moments on an open d shell can be several times too narrow.", "r²SCAN+rVV10 can choose the wrong magnetic order, or give one to a crystal that really has none."], "caution": "The crystal's structure or ground state is in some doubt; see the notes after the results.", "structure": {"cell": {"a": 7.024, "b": 12.171, "c": 7.893, "beta": 107.38}, "sites": [["K", "2a", 0, 0, 0], ["K", "4g", 0, 0.3274, 0], ["Y", "4h", 0, 0.166, 0.5], ["Cr", "2d", 0, 0.5, 0.5], ["Se", "4i", 0.2584, 0, 0.7009], ["Se", "8j", 0.221, 0.3453, 0.699]], "relaxed_in": "r²SCAN+rVV10", "starting_structure": "a calculated one from the Alexandria database"}, "values": {"mean_charges_e": {"K": 0.79, "Y": 1.96, "Cr": 1.32, "Se": -1.27}, "mean_basin_volumes_Å3": {"K": 21.1, "Y": 15.1, "Cr": 11.6, "Se": 36.1}}, "ground_state": {"method": "r²SCAN+rVV10", "program": "our DFT code", "energy_above_hull_meV_per_atom": 43, "magnetic_order": "ferromagnetic", "kind_of_order_is_decided_in_this_method": false}, "notes_on_the_results": {"notes": ["The remaining notes are on the crystal's structure and ground state.", "The magnetic order is undecided, since the lowest states are too close to rank with confidence.", "The gap depends on the order: in r²SCAN+rVV10 and on the same k-points, another state, with opposed spins and no net moment, has a gap that is 0.07 eV wider."]}, "run_times": {"this_property": ["Our DFT code, r²SCAN+rVV10 single point with Bader charges (12 atoms, 160 k-points, spin-polarised): 46 s on 16 vCPUs (Intel Xeon)."]}}